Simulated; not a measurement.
{"formula": "SrCaZnBi2", "space_group": "Cmc2_1", "property": "Raman spectrum", "method": {"name": "harmonic modes at Γ, from force constants by displacements in r²SCAN+rVV10, and Born charges and Raman tensors by perturbation theory in r²SCAN, with Placzek's formula for a powder's areas at 532 nm and 300 K, off resonance", "program": "The DFT code, with our own scripts for the modes, their symmetries and their areas", "known_error": "In our tests on 40 insulators, half of 110 measured Raman lines were met within 1.4%, and nine in ten within 7%."}, "notes": ["Strongest means of largest area. Widths aren't calculated, and a narrow line may stand taller.", "Only a few kinds of bond are examined in naming a mode's motion, so it may also stretch others.", "Polar modes are given at their transverse frequencies, with only the Raman area that is scattered within about 15 cm⁻¹ of those. Their longitudinal and oblique waves scatter at other frequencies, and are left out of the lines, the total and the shares.", "The vibrations are calculated without spin–orbit coupling, which can shift them with such heavy atoms.", "Stability away from Γ wasn't calculated.", "The remaining notes are on the crystal's structure and ground state.", "Without spin–orbit coupling, the gap in r²SCAN+rVV10 of a compound of Pb, Bi or Po can be far wider than the real one, as it is in PbTe and Bi₂Te₃.", "With spin–orbit coupling a gap in r²SCAN+rVV10 is usually too narrow, so it needn't be nearer the real one than the gap without."], "caution": "Some of these results are doubtful; see the notes after them.", "structure": {"cell": {"a": 4.693, "b": 17.901, "c": 7.327}, "sites": [["Sr", "4a", 0, 0.2024, 0], ["Ca", "4a", 0, 0.0142, 0.2841], ["Zn", "4a", 0, 0.4105, 0.124], ["Bi", "4a", 0, 0.1637, 0.5214], ["Bi", "4a", 0, 0.4341, 0.5093]], "relaxed_in": "r²SCAN+rVV10", "starting_structure": "a calculated one, made by putting other elements into a structure from the Materials Project or the Crystallography Open Database and relaxing it with the learned potential PET-OMat"}, "values": {"lines_allowed_by_symmetry": 27, "strongest_line_cm-1": null, "strongest_line_percent_of_area": null, "strongest_line_efficiency_1e-9_per_cm_per_sr": null, "total_efficiency_1e-9_per_cm_per_sr": null, "lines": [{"frequency_cm-1": 45, "symmetry": "A1", "area_percent_of_strongest": null, "kinetic_energy_and_motion": "Sr 40%, Bi 38%, Zn 20%"}, {"frequency_cm-1": 48, "symmetry": "B2", "area_percent_of_strongest": null, "kinetic_energy_and_motion": "Bi 84%"}, {"frequency_cm-1": 50, "symmetry": "A1", "area_percent_of_strongest": null, "kinetic_energy_and_motion": "Bi 69%, Sr 22%"}, {"frequency_cm-1": 50, "symmetry": "A2", "area_percent_of_strongest": null, "kinetic_energy_and_motion": "Bi 71%, Zn 16%"}, {"frequency_cm-1": 60, "symmetry": "A1", "area_percent_of_strongest": null, "kinetic_energy_and_motion": "Bi 56%, Sr 32%"}, {"frequency_cm-1": 68, "symmetry": "B2", "area_percent_of_strongest": null, "kinetic_energy_and_motion": "Bi 52%, Zn 27%, Sr 21%"}, {"frequency_cm-1": 68, "symmetry": "B1", "area_percent_of_strongest": null, "kinetic_energy_and_motion": "Bi 89%"}, {"frequency_cm-1": 77, "symmetry": "A2", "area_percent_of_strongest": null, "kinetic_energy_and_motion": "Bi 75%, Sr 20%"}, {"frequency_cm-1": 84, "symmetry": "A1", "area_percent_of_strongest": null, "kinetic_energy_and_motion": "Bi 84%"}, {"frequency_cm-1": 85, "symmetry": "B2", "area_percent_of_strongest": null, "kinetic_energy_and_motion": "Sr 65%, Bi 27%"}, {"frequency_cm-1": 90, "symmetry": "B2", "area_percent_of_strongest": null, "kinetic_energy_and_motion": "Bi 93%"}, {"frequency_cm-1": 97, "symmetry": "B1", "area_percent_of_strongest": null, "kinetic_energy_and_motion": "Sr 79%"}, {"frequency_cm-1": 101, "symmetry": "A1", "area_percent_of_strongest": null, "kinetic_energy_and_motion": "Zn 54%, Bi 31%; stretches Zn–Bi"}, {"frequency_cm-1": 109, "symmetry": "A2", "area_percent_of_strongest": null, "kinetic_energy_and_motion": "Sr 64%, Bi 31%"}, {"frequency_cm-1": 111, "symmetry": "B2", "area_percent_of_strongest": null, "kinetic_energy_and_motion": "Zn 58%, Bi 38%; stretches Zn–Bi"}, {"frequency_cm-1": 118, "symmetry": "A1", "area_percent_of_strongest": null, "kinetic_energy_and_motion": "Sr 52%, Bi 21%"}, {"frequency_cm-1": 119, "symmetry": "B2", "area_percent_of_strongest": null, "kinetic_energy_and_motion": "Sr 74%, Bi 20%"}, {"frequency_cm-1": 128, "symmetry": "A1", "area_percent_of_strongest": null, "kinetic_energy_and_motion": "Zn 31%, Ca 31%, Sr 26%"}, {"frequency_cm-1": 139, "symmetry": "A2", "area_percent_of_strongest": null, "kinetic_energy_and_motion": "Zn 57%, Bi 22%, Ca 18%; stretches Zn–Bi"}, {"frequency_cm-1": 142, "symmetry": "B1", "area_percent_of_strongest": null, "kinetic_energy_and_motion": "Zn 63%, Bi 27%; stretches Zn–Bi"}, {"frequency_cm-1": 145, "symmetry": "B2", "area_percent_of_strongest": null, "kinetic_energy_and_motion": "Zn 86%; stretches Zn–Bi"}, {"frequency_cm-1": 160, "symmetry": "A1", "area_percent_of_strongest": null, "kinetic_energy_and_motion": "Ca 53%, Zn 36%"}, {"frequency_cm-1": 171, "symmetry": "A2", "area_percent_of_strongest": null, "kinetic_energy_and_motion": "Ca 81%, Zn 17%"}, {"frequency_cm-1": 172, "symmetry": "A1", "area_percent_of_strongest": null, "kinetic_energy_and_motion": "Ca 79%"}, {"frequency_cm-1": 172, "symmetry": "B2", "area_percent_of_strongest": null, "kinetic_energy_and_motion": "Ca 87%"}, {"frequency_cm-1": 186, "symmetry": "B1", "area_percent_of_strongest": null, "kinetic_energy_and_motion": "Ca 80%"}, {"frequency_cm-1": 230, "symmetry": "B2", "area_percent_of_strongest": null, "kinetic_energy_and_motion": "Ca 96%"}], "optical_modes_by_where_symmetry_allows_them": {"Raman": "5A2", "Raman and infrared": "9A1 + 4B1 + 9B2"}, "mean_electronic_permittivity": 13.84}, "ground_state": {"method": "r²SCAN+rVV10", "program": "dft", "energy_above_hull_meV_per_atom": 0, "magnetic_order": "none"}, "notes_on_the_results": {"notes": ["In r²SCAN+rVV10 the crystal has almost no gap, so any laser would be in resonance.", "In r²SCAN+rVV10 the least direct gap is only 0.37 eV, under our limit of 0.7 eV, below which a response of third order depends strongly on the gap, and may not be converged. So the lines' areas are unsettled, and nothing that rests on them counts as a value.", "Its lines under 50 cm⁻¹ aren't counted among the strongest, in the shares or in the efficiencies. They lie close to the laser's own line, and their areas go nearly as the inverse square of an unsure frequency. As calculated, and in percent of the strongest line above 50 cm⁻¹, those areas are 9 at 45 and 4 at 48 cm⁻¹.", "By the unsettled areas, the line of largest area above 50 cm⁻¹, at 172 cm⁻¹ and of symmetry A1, has an efficiency of 23025 × 10⁻⁹ per cm and steradian, and 19% of the area of all the transverse lines above 50 cm⁻¹. Together, they have 124461 × 10⁻⁹ per cm and steradian.", "The line at 60 cm⁻¹ is 90% as strong as the strongest, so a small error could make them change places.", "A spectrum might not resolve the strongest and the lines at 171.2 and 172.5 cm⁻¹. As one line, they would have an efficiency of 29218 × 10⁻⁹ per cm and steradian, but only vibrations that symmetry makes equal count as one line here.", "In the vibration at 172 cm⁻¹, with the largest move of an atom taken as 0.1 Å, the first-order changes of length include −0.02 to +0.04 Å for Zn–Bi (2.80 to 2.91 Å long, and changing most at 2.85) and −0.06 to +0.07 Å for Ca–Bi (3.19 to 3.72 Å long, and changing most at 3.21).", "For the three strongest lines above 50 cm⁻¹ by the unsettled areas, the sites with at least 15% of the kinetic energy are: Ca (79%) in the A1 line at 172 cm⁻¹; Bi1 (48%) and Sr (32%) in the A1 line at 60 cm⁻¹; Zn (31%), Ca (31%) and Sr (26%) in the A1 line at 128 cm⁻¹. An element's sites are numbered in the structure's order.", "With a least direct gap of only 0.37 eV in r²SCAN+rVV10, the Raman strengths are rough, and in our test a gap of 1.2 eV gave ZnO the wrong strongest line. They grow fast as a gap narrows, so any error in the gap shows in them, and a laser of 2.33 eV that is near the real gap, or above it, gives other strengths, by resonance.", "Spin–orbit coupling, which this spectrum leaves out, closes the crystal's calculated gap, and if it closes the real one these values don't hold."]}, "run_times": {"this_property": ["r²SCAN+rVV10 finite-difference Γ-point phonons with their ground state (10 atoms, 160 k-points): 3.0 min on 16 vCPUs (AMD EPYC).", "r²SCAN DFPT permittivity and Born charges with their ground state (10 atoms, 160 k-points, further k-points of its own for the field's response): 88 s on 16 vCPUs (AMD EPYC).", "r²SCAN DFPT Raman tensors and χ⁽²⁾ with their ground state (10 atoms, 36 k-points, 288-point k-mesh for the density and further k-points of its own for the field's response): 37 min on 16 vCPUs (AMD EPYC).", "Together these used 11 vCPU-hours."]}}